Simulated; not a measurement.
{"formula": "Zr6IrGa2", "space_group": "P-62m", "property": "electric field gradients and quadrupole couplings", "method": {"name": "r²SCAN", "program": "dft", "known_error": "These runs use's own PAW data, which differ from the ground state's."}, "notes": ["The gradients are for atoms at rest. Vzz is the tensor's principal value of largest size. A coupling is the size of eQVzz/h, for the isotope's tabulated quadrupole moment Q (Stone, IAEA, INDC(NDS)-0833, 2021). A site's number counts its element's sites in the structure's order.", "Spin–orbit coupling is left out, which can move the gradients at and beside Ir. In our tests it moved some heavy elements' by next to nothing, and Bi's in Bi₂Se₃ by over half."], "caution": "Some of these results are doubtful; see the notes after them.", "structure": {"cell": {"a": 7.893, "c": 3.42}, "sites": [["Zr", "3f", 0.4041, 0, 0], ["Zr", "3g", 0.74, 0, 0.5], ["Ir", "1a", 0, 0, 0], ["Ga", "2d", "1/3", "2/3", 0.5]], "relaxed_in": "r²SCAN", "starting_structure": "a guess, made by putting other elements into another crystal's structure, and relaxing or resizing it with learned potentials"}, "values": {"sites": {"Zr1": {"Vzz_1e21_V_per_m2": -7.74, "asymmetry": 0.01, "isotope": "91Zr", "quadrupole_coupling_size_MHz": 33.0, "highest_NQR_line_MHz": 9.89}, "Zr2": {"Vzz_1e21_V_per_m2": -1.75, "asymmetry": 0.23, "isotope": "91Zr", "quadrupole_coupling_size_MHz": 7.46, "highest_NQR_line_MHz": 2.21}, "Ir": {"Vzz_1e21_V_per_m2": 46.6, "asymmetry": 0.0, "Vzz_axis": "along c", "isotope": "191Ir", "quadrupole_coupling_size_MHz": 919, "highest_NQR_line_MHz": 459}, "Ga": {"Vzz_1e21_V_per_m2": 10.1, "asymmetry": 0.0, "isotope": "69Ga", "quadrupole_coupling_size_MHz": 41.7, "highest_NQR_line_MHz": 20.9}}}, "ground_state": {"method": "r²SCAN", "program": "dft", "energy_above_hull_meV_per_atom": 31, "magnetic_order": "none"}, "notes_on_the_results": {"notes": ["By Löwdin's projections in the DFT code, Ir's d orbitals hold 7.93 electrons, and dxy + dx²−y² − (dxz + dyz)/2 − dz² is −0.02, with z along the axis of Vzz. These counts move charge from anions to cations, so they compare only between sites with like neighbours, and to about 0.03 electron. A positive imbalance makes Vzz more positive, but uneven p orbitals, which aren't counted, often outweigh it.", "The gradient at Ir is less sure than the known error says.", "At Zr1, Zr2 and Ga, a coarser mesh of k-points may change the gradient by up to a quarter, or by 0.04 × 10²¹ V/m² where it is small."]}, "run_times": {"this_property": ["r²SCAN single point with electric field gradients (9 atoms, 2,904 k-points): 80 s on 4 vCPUs (Intel Xeon).", "r²SCAN single point with electric field gradients on a coarser k-mesh as a check (9 atoms, 1,216 k-points): 1.7 min on 4 vCPUs (Intel Xeon).", "r²SCAN single point (9 atoms, 686 k-points): 35 s on 4 vCPUs (AMD EPYC).", "Together these used 14 vCPU-minutes."]}}